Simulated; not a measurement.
{"formula": "NbFeAs", "space_group": "Pnma", "property": "phonon spectrum", "method": {"name": "harmonic phonons by finite displacements in r²SCAN", "program": "The DFT code for the forces and phonopy 4.13 for the interpolation, with our own scripts for the force constants and sums", "known_error": "In our tests on crystals that r²SCAN makes magnetic metals, the highest optical frequency at Γ, without any longitudinal shift, was typically 4% from the measured one and at worst 19% (12 crystals), but it gave a stable ferromagnet (hcp Co) a large imaginary mode in two programs."}, "notes": ["The force constants are from frozen waves at 10 distinct wavevectors, on a superlattice that is at least 14 Å across.", "The k-mesh stands for a supercell 43 Å across, and not the 48 or more that we aim at in a metal, to keep within our limits on one calculation's memory and time.", "Its magnetic state has less symmetry than its space group, as has any distortion that comes with it, which can split modes, and where it makes two kinds of one named point, the softer is listed.", "The electrons are smeared by 0.15 eV, which weakens any anomaly that comes from the Fermi surface.", "The sums over the modes are given whether or not the crystal survives to each temperature, and leave out anharmonicity, thermal expansion, the electrons' part and the spins' part.", "The k-points can move a metal's low modes far: in our tests a denser mesh raised one by half in one metal, and made a large imaginary one real in another.", "An instability that the Fermi surface causes between the calculated wavevectors could be missed, as could a weak one to a uniform strain.", "The Debye temperature is that of a Debye spectrum with the same mean frequency, and can lie far from the usual one, which rests on the sound waves.", "The dispersion's lines are in the reciprocal axes of the conventional cell, and run from Γ up to the wave that doubles the primitive cell. A point with * is interpolated, which is least sure for the lowest branches, and can make a real mode imaginary. The moments make some equivalent directions unlike. Each line is only one of those, and its indices don't say which.", "Wavevectors q are in the reciprocal axes of the conventional cell.", "The remaining notes are on the crystal's structure and ground state.", "r²SCAN puts the magnetic metals Cr, Fe and Co too low in energy beside many of their compounds, so one that has been made can seem unstable, most of all where that element is among its competing phases.", "r²SCAN can give a metal moments that are too large, or that the real one lacks, and can choose the wrong order."], "caution": "The crystal's structure or ground state is in some doubt; see the notes after the results.", "values": {"has_imaginary_modes": false, "highest_frequency_cm-1": 296, "optical_frequencies_at_gamma_cm-1": [89, 98, 100, 105, 120, 121, 123, 152, 161, 162, 166, 171, 172, 172, 172, 179, 184, 190, 205, 206, 209, 235, 243, 244, 246, 258, 262, 262, 265, 267, 274, 281, 292], "frequencies_at_zone_boundary_cm-1": {"q = (0, 0, 1/2)": [51, 58, 65, 68, 87, 92, 104, 109, 129, 133, 140, 147, 165, 167, 168, 169, 171, 172, 182, 184, 191, 196, 209, 211, 242, 244, 244, 250, 262, 265, 265, 266, 269, 272, 281, 285], "q = (1/2, 0, 0)": [59, 64, 92, 97, 97, 103, 119, 123, 126, 127, 140, 148, 148, 155, 155, 165, 169, 170, 177, 186, 195, 198, 218, 222, 232, 235, 248, 251, 254, 255, 260, 265, 269, 273, 286, 289], "q = (1/2, 1/2, 1/2)": [68, 68, 86, 86, 110, 110, 112, 112, 130, 130, 132, 132, 152, 152, 155, 155, 164, 164, 173, 173, 193, 193, 202, 202, 246, 246, 247, 247, 260, 260, 265, 265, 289, 289, 292, 292], "q = (1/2, 0, 1/2)": [72, 75, 79, 82, 102, 107, 109, 110, 143, 144, 145, 150, 154, 156, 160, 161, 172, 176, 177, 181, 183, 190, 199, 207, 244, 246, 248, 255, 258, 260, 261, 266, 270, 273, 281, 284], "q = (1/2, 1/2, 0)": [74, 74, 87, 87, 101, 101, 110, 110, 127, 127, 132, 132, 155, 155, 158, 158, 174, 174, 176, 176, 193, 193, 204, 204, 243, 243, 246, 246, 258, 258, 266, 266, 289, 289, 291, 291], "q = (0, 1/2, 1/2)": [80, 80, 91, 91, 97, 97, 110, 110, 141, 141, 145, 145, 154, 154, 158, 158, 161, 161, 174, 174, 186, 186, 195, 195, 236, 236, 244, 244, 265, 265, 269, 269, 289, 289, 290, 290], "q = (0, 1/2, 0)": [80, 80, 91, 91, 96, 96, 107, 107, 134, 134, 146, 146, 151, 151, 159, 159, 164, 164, 178, 178, 190, 190, 204, 204, 236, 236, 245, 245, 264, 264, 270, 270, 279, 279, 296, 296]}, "dispersion_cm-1": {"(ζ, 0, 0)": {"ζ = 0": [0, 0, 0, 89, 98, 100, 105, 120, 121, 123, 152, 161, 162, 166, 171, 172, 172, 172, 179, 184, 190, 205, 206, 209, 235, 243, 245, 246, 258, 262, 262, 265, 267, 274, 281, 292], "ζ = 1/4*": [33, 48, 67, 89, 96, 99, 111, 121, 129, 135, 135, 153, 155, 159, 163, 168, 174, 175, 178, 182, 193, 201, 213, 215, 234, 239, 244, 252, 255, 260, 260, 266, 269, 271, 285, 290], "ζ = 1/2": [59, 64, 92, 97, 97, 103, 119, 123, 126, 127, 140, 148, 148, 155, 155, 165, 169, 170, 177, 186, 195, 198, 218, 222, 232, 235, 248, 251, 254, 255, 260, 265, 269, 273, 286, 289]}, "(0, ζ, 0)": {"ζ = 0": [0, 0, 0, 89, 98, 100, 105, 120, 121, 123, 152, 161, 162, 166, 171, 172, 172, 172, 179, 184, 190, 205, 206, 209, 235, 243, 245, 246, 258, 262, 262, 265, 267, 274, 281, 292], "ζ = 1/4*": [69, 75, 82, 96, 104, 107, 110, 122, 127, 128, 134, 144, 149, 153, 157, 160, 164, 167, 178, 189, 194, 200, 204, 209, 222, 242, 250, 256, 258, 261, 267, 268, 274, 280, 283, 291], "ζ = 1/2": [80, 80, 91, 91, 96, 96, 107, 107, 134, 134, 146, 146, 151, 151, 159, 159, 164, 164, 178, 178, 190, 190, 204, 204, 236, 236, 245, 245, 264, 264, 270, 270, 279, 279, 296, 296]}, "(0, 0, ζ)": {"ζ = 0": [0, 0, 0, 89, 98, 100, 105, 120, 121, 123, 152, 161, 162, 166, 171, 172, 172, 172, 179, 184, 190, 205, 206, 209, 235, 243, 245, 246, 258, 262, 262, 265, 267, 274, 281, 292], "ζ = 1/4*": [28, 35, 52, 77, 92, 98, 103, 111, 128, 130, 152, 155, 164, 167, 169, 170, 172, 173, 178, 180, 188, 199, 206, 218, 238, 243, 244, 250, 254, 265, 265, 265, 273, 273, 276, 290], "ζ = 1/2": [51, 58, 65, 68, 87, 92, 104, 109, 129, 133, 140, 147, 165, 167, 168, 169, 171, 172, 182, 184, 191, 196, 209, 211, 242, 244, 244, 250, 262, 265, 265, 266, 269, 272, 281, 285]}}, "density_of_states": {"bin_width_cm-1": 20, "percent_of_modes": [0, 0, 1, 4, 9, 7, 7, 12, 13, 9, 5, 4, 10, 12, 8]}, "mean_frequency_cm-1": 182, "mean_frequency_by_element_cm-1": {"Nb": 156, "Fe": 186, "As": 205}, "debye_temperature_of_the_mean_frequency_K": 350, "widest_gap_cm-1": 0, "zero_point_energy_meV_per_atom": 33.9, "vibrational_free_energy_meV_per_atom": {"50 K": 34, "100 K": 31, "200 K": 14, "298 K": -13, "600 K": -139, "1000 K": -366}, "vibrational_entropy_J_per_K_mol_atoms": {"50 K": 2.4, "100 K": 9.3, "200 K": 22.1, "298 K": 31.0, "600 K": 47.8, "1000 K": 60.4}, "isochoric_heat_capacity_J_per_K_mol_atoms": {"50 K": 5.7, "100 K": 14.6, "200 K": 21.4, "298 K": 23.2, "600 K": 24.5, "1000 K": 24.8}, "isochoric_specific_heat_at_298_K_J_per_g_K": 0.311, "mean_on_site_force_constant_N_per_m": {"Nb": 150, "Fe": 126, "As": 210}, "rms_displacement_along_one_axis_at_298_K_Å": {"Nb": 0.073, "Fe": 0.08, "As": 0.071}, "rms_displacement_along_one_axis_at_0_K_Å": {"Nb": 0.037, "Fe": 0.043, "As": 0.037}, "rms_displacement_by_axis_at_298_K_Å": {"Nb": {"a": 0.072, "b": 0.076, "c": 0.071}, "Fe": {"a": 0.076, "b": 0.09, "c": 0.074}, "As": {"a": 0.07, "b": 0.066, "c": 0.078}}}, "structure": {"cell": {"a": 6.429, "b": 3.578, "c": 7.654}, "sites": [["Nb", "4c", 0.0412, 0.25, 0.1642], ["Fe", "4c", 0.1305, 0.25, 0.556], ["As", "4c", 0.2586, 0.25, 0.8618]], "relaxed_in": "r²SCAN", "starting_structure": "a calculated one from the Open Quantum Materials Database"}, "ground_state": {"method": "r²SCAN", "program": "dft", "energy_above_hull_meV_per_atom": 135, "magnetic_order": "antiferromagnetic"}, "notes_on_the_results": {"notes": ["The zone's boundary is listed only where a wave doubles the cell. The softest mode there has 44% of its kinetic energy on Nb, 34% on As and 22% on Fe, and moves the atoms mostly along a.", "The spectrum has no gap wider than 6 cm⁻¹.", "The forces are those of its calculated antiferromagnetic order at 0 K.", "The remaining notes are on the crystal's structure and ground state.", "Another structure of this formula, one built by analogy with a form of NbFeSb, in space group F-43m, lies 56 meV per atom below the crystal.", "In its magnetic order, a distortion strains the crystal by up to 0.4% and shifts atoms by up to 0.02 Å, which is averaged out in the structure that is given."]}, "run_times": {"this_property": ["r²SCAN single point, 133 runs (spin-polarised): from 71 s (24 atoms, 216 k-points) to 17 min (96 atoms, 54 k-points) on 16 vCPUs, summing to 11 h.", "phonopy, phonon spectrum and thermal properties from given force constants (12 atoms): 2 s on 4 vCPUs (AMD EPYC).", "phonopy, phonon density of states from given force constants (12 atoms): 2 s on 4 vCPUs (AMD EPYC).", "phonopy, phonon dispersion from given force constants (12 atoms): 1 s on 4 vCPUs (AMD EPYC).", "Together these used 177 vCPU-hours."]}}